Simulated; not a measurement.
{"formula": "CeFeH5", "space_group": "Immm", "property": "plasma frequency and Fermi velocity", "method": {"name": "r²SCAN", "program": "The DFT code and BoltzTraP2 26.3.1", "known_error": "In our tests on 28 metals, its plasma frequencies missed the measured ones by 13% in the median and were mostly too high, most of all in the magnets Fe and FeSn, at 1.7 and 2.6 times the measured."}, "notes": ["BoltzTraP2 interpolated the bands from 1412 irreducible k-points. The sums over the Fermi surface are at 300 K, without spin–orbit coupling. The plasma frequency is Drude's, unscreened. All electrons are taken to have one mean free path λ, which isn't calculated. Correlations that make electrons heavier are left out.", "These are the figures of the magnetic order that is given, and can change much with that order.", "Where Ce's 4f states lie at the Fermi level, their correlation can make the real velocity and plasma frequency far lower.", "The remaining notes are on the crystal's structure and ground state.", "r²SCAN leaves the 4f electron of trivalent Ce at the Fermi level, which can make an insulator a metal. A partly filled 4f shell has several states in r²SCAN, and a calculation can end in one that is up to 0.1 eV per atom above the lowest.", "r²SCAN can give a metal moments that are too large, or that the real one lacks, and can choose the wrong order."], "caution": "Some of these results are doubtful; see the notes after them.", "values": {"plasma_frequency_eV": 2.27, "rms_fermi_velocity_1e5_m_per_s": 1.84, "resistivity_times_mean_free_path_1e-16_ohm_m2": 33.6, "lowest_plasma_frequency_eV": 0.26, "highest_plasma_frequency_eV": 3.91, "resistivity_times_mean_free_path_along_best_axis_1e-16_ohm_m2": 11.4, "resistivity_times_mean_free_path_along_worst_axis_1e-16_ohm_m2": null, "spin_polarisation_of_current_percent": -82}, "structure": {"cell": {"a": 3.64, "b": 4.776, "c": 6.659}, "sites": [["Ce", "2a", 0, 0, 0], ["Fe", "2c", 0.5, 0.5, 0], ["H", "2d", 0.5, 0, 0.5], ["H", "8l", 0, 0.2397, 0.3374]], "relaxed_in": "r²SCAN", "starting_structure": "a calculated one from the Alexandria database"}, "ground_state": {"method": "r²SCAN", "program": "dft", "energy_above_hull_meV_per_atom": 32, "magnetic_order": "ferrimagnetic"}, "notes_on_the_results": {"notes": ["The plasma frequency is 3.91 eV along a, 0.27 along b and 0.26 along c, with a root mean square of 2.27.", "The resistivity times λ is 11.4 × 10⁻¹⁶ Ω m² along a, 1200 along b and 1600 along c, with a harmonic mean of 33.6. A product of over 999 isn't given as a value, since it is only rough, and the k-mesh's noise can make it far too low.", "The mean plasma frequency is 0.68 eV for the majority spin and 2.17 eV for the minority spin, which add in squares. In these sums the two spins have 0.44 and 0.04 states per eV and atom, with root-mean-square velocities of 0.58 and 5.87 × 10⁵ m/s. With one relaxation time, the current's spin polarisation is 82%, in favour of the minority spin.", "Its free electrons move almost only along one direction. Such a metal often opens a gap by a Peierls distortion, which needs a larger cell or less symmetry than the relaxation allows.", "The remaining notes are on the crystal's structure and ground state.", "In its magnetic order, a distortion shifts atoms by up to 0.02 Å, which is averaged out in the structure that is given."]}, "run_times": {"this_property": ["r²SCAN single point with band energies, 6 runs (14 atoms, 1,024 k-points, spin-polarised): from 5.5 min (bands at 320 k-points) to 8.8 min (bands at 706 k-points) on 16 vCPUs (Intel Xeon), summing to 41 min.", "BoltzTraP2, band interpolation and Boltzmann transport, 3 runs (14 atoms, 8 bands): from 5 s (184 irreducible k-points) to 10 s (1,412 irreducible k-points) on 4 vCPUs (Intel Xeon), summing to 20 s.", "Together these used 11 vCPU-hours."]}}